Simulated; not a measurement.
{"formula": "RbInS2", "space_group": "C2/c", "property": "the band gap as a Kohn–Sham gap plus an explicit derivative discontinuity", "method": {"name": "the GLLB-SC potential, starting from the crystal as relaxed in r²SCAN+rVV10", "program": "GPAW 26.7.0", "run_in": "GLLB-SC", "in_general": "Kuisma and colleagues' potential (2010) models exact exchange, and jumps when an electron is added. It runs self-consistently on the ground state's structure, in any antiferromagnetic order, without spin–orbit coupling. Against measured gaps (Tran and Blaha's list, 2017), at measured cells, ours err by 0.35 eV without bias for 29 common s–p semiconductors. They average 0.8 eV too high for 19 wide-gap insulators, and 0.9 too low for four copper(I) compounds. GPAW gives the levels and the discontinuity, and our own scripts find the band edges. Any check in JDFTx uses pseudopotentials from an atomic solver of our own, since it can't read GPAW's files."}, "values": {"band_gap_in_GLLB-SC_in_eV": 4.23, "excess_of_the_least_direct_gap_over_the_band_gap_in_GLLB-SC_in_eV": 0}, "structure": {"cell": {"a": 11.079, "b": 11.079, "c": 15.595, "beta": 100.26}, "sites": [["Rb", "8f", 0.035, 0.1876, 0.3874], ["Rb", "8f", 0.2156, 0.4384, 0.1133], ["In", "8f", 0.1017, 0.1882, 0.6594], ["In", "8f", 0.1469, 0.4367, 0.8408], ["S", "4e", 0, 0.428, 0.25], ["S", "4e", 0, 0.9471, 0.25], ["S", "8f", 0.0467, 0.3129, 0.9391], ["S", "8f", 0.2031, 0.0627, 0.5623], ["S", "8f", 0.2404, 0.1878, 0.2495]], "relaxed_in": "r²SCAN+rVV10", "starting_structure": "a measured one from the Crystallography Open Database"}, "notes_on_the_results": {"notes": ["Band gap in GLLB-SC, by GPAW, on the structure that r²SCAN+rVV10 gave: 4.23 eV, direct, at Γ.", "The Kohn–Sham levels lie 2.93 eV apart, and the derivative discontinuity raises the empty ones by 1.30 eV.", "Band gap in r²SCAN+rVV10 itself, by our DFT code in the ground state: 2.69 eV, direct, at Γ."]}, "run_times": {"this_calculation": ["GPAW, GLLB-SC ground state and band-edge search (32 atoms, 12 k-points): 60 min on 16 vCPUs (Intel Xeon)."]}}